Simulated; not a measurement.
{"formula": "Zr6Rh2N", "space_group": "P2_1/c", "property": "orbital make-up of the electronic states", "method": {"name": "r²SCAN, with Löwdin's projections of the states", "program": "our DFT code", "known_error": "In our tests on 61 crystals, our DFT code and VASP agreed within 0.05 eV on a centre and 1 point on a share nine times in ten, but another choice of orbitals often changes a share by 10 to 60% of itself, and typically moves a centre by 0.1 eV, or by 0.3 for an early metal's d and 0.7 for a metal's p."}, "notes": ["Our DFT code projects the states on free atoms' orbitals, made orthogonal by Löwdin's method, and our own script averages over energy, so counts and shares are approximate.", "A shell's centre is the mean energy of the middle 80% of its filled states, over all its element's atoms, and its marks are the means around their 10% and 90% points. Its count includes its share of the bonds, so a formally empty shell has one too.", "What a shell has below the lowest energy that is counted, as in the 2s bands of N, O and F, is left out, so its count can be short.", "Energies are from the Fermi level, and states are counted down to −12 eV. A shell may have gaps between its marks, so its centre is a mean and needn't be a level. Weight in a distant band can pull a mark far out, and the centre too.", "Densities of states are of both spins, and are converged to about 5%, except beside narrow peaks and in dips. Those at the Fermi level are averaged over about 0.1 eV, so beside a steep edge they take in its tail.", "The rest of the states lies in shells that aren't named, such as most elements' outer s, or in no orbital, as between the atoms. Most metals' empty p shells aren't projected on, so their neighbours' counts and shares take in part of that weight."], "structure": {"cell": {"a": 5.948, "b": 6.404, "c": 10.679, "beta": 121.74}, "sites": [["Zr", "4e", 0.1115, 0.0222, 0.2416], ["Zr", "4e", 0.2328, 0.6916, 0.0555], ["Zr", "4e", 0.3676, 0.1841, 0.0579], ["Rh", "4e", 0.315, 0.0998, 0.7556], ["N", "2a", 0, 0, 0]], "relaxed_in": "r²SCAN", "starting_structure": "a calculated one from the Alexandria database"}, "values": {"filled_shells": {"Zr 4d": {"electrons_per_atom": 2.9, "centre_eV": -2.03, "lower_mark_eV": -4.6, "upper_mark_eV": -0.3}, "Rh 4d": {"electrons_per_atom": 8.2, "centre_eV": -3.32, "lower_mark_eV": -4.0, "upper_mark_eV": -2.1}, "N 2p": {"electrons_per_atom": 4.1, "centre_eV": -4.91, "lower_mark_eV": -5.5, "upper_mark_eV": -2.7}}, "states_at_the_fermi_level_per_eV_per_atom": 0.71, "mean_states_per_eV_per_atom_in_ranges_from_the_fermi_level": {"−1.5 to 0 eV": 0.82, "−0.3 to 0 eV": 0.8, "0 to 0.3 eV": 0.86, "0 to 1.5 eV": 0.88}, "shares_at_the_fermi_level_percent": {"Zr 4d": 73, "Rh 4d": 10, "N 2p": 1, "the rest": 16}, "states_at_the_fermi_level_per_eV_per_atom_of_its_element": {"Zr 4d": 0.78, "Rh 4d": 0.33, "N 2p": 0.05}}, "ground_state": {"method": "r²SCAN", "program": "our DFT code", "energy_above_hull_meV_per_atom": 54, "magnetic_order": "none"}, "notes_on_the_results": {"notes": ["Within 1.5 eV of the Fermi level the density of states, per eV and atom and averaged over about 0.1 eV, is highest (1.13) at +1.05 eV. Within 1.5 eV of the Fermi level it is lowest (0.65) at −1.45 eV."]}, "run_times": {"this_property": ["Our DFT code, r²SCAN single point with density of states (18 atoms, 144 k-points, 880-point k-mesh for the density of states): 1.9 min on 16 vCPUs (Intel Xeon)."]}}